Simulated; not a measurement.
{"formula": "Mg2AgAl3", "space_group": "R-3m", "property": "optical response and colour of a metal", "method": {"name": "r²SCAN", "program": "dft", "known_error": "In our tests on 21 metals, its reflectance near 633 nm missed the measured one by 4 percentage points in the median, but by 19 to 28 in copper, TiN and AuAl₂, and in an earlier test by 38 in VN."}, "notes": ["The spectrum is that of independent particles, without local fields or spin–orbit coupling. The free electrons' damping isn't calculated, but taken as 0.1 eV. The transitions between bands are smeared by 0.1 eV, and their lifetimes, which would smooth peaks and dips, are left out.", "A reflectance is a flat surface's at normal incidence, and the colour is that of its mirror reflection in daylight. They and ε are means over polarisations. The film is free-standing and has that mean ε, and the sunlight is AM1.5G. The sphere is far smaller than the wavelength, and a value for a range is a mean over photon energy. The dip is the lowest clear local minimum from 390 to 750 nm, and its place is only rough.", "The lowest plasmon is taken as the first energy at which ε₁ rises through zero with an ε₂ under 2, or under 5 if that zero is sharp. The strongest peak of energy loss can lie far higher. Over 8 eV ε₁ often grazes zero, so the plasmon can be many eV wide, and another zero could have counted. Its energy hasn't been tested against measurement."], "caution": "The crystal's structure or ground state is in some doubt; see the notes after the results.", "values": {"unscreened_plasma_energy_of_free_electrons_eV": 7.03, "least_unscreened_plasma_energy_over_polarisations_eV": 5.5, "polarisation_of_plasmon_and_onset": "across c", "lowest_plasmon_eV": 13.33, "interband_onset_eV": null, "reflectance_percent": {"450 nm": 77, "550 nm": 77, "633 nm": 75, "650 nm": 76}, "permittivity_at_633_nm": {"ε1": -22, "ε2": 24}, "dip_in_reflectance": {"wavelength_nm": 610, "reflectance_percent": 75}, "interband_ε2": {"0.5 eV": 109, "0.75 eV": 115, "1 eV": 64, "1.25 eV": 40, "1.5 eV": 28, "2 eV": 23, "3 eV": 11, "5 eV": 2.2}, "plasmonic_quality_−ε1/ε2_at_633_nm": 0.91, "colour_CIELAB": {"L*": 90, "a*": -1, "b*": -1, "C*": 2}, "sunlight_absorbed_by_an_opaque_piece_percent": 20, "daylight_through_a_10_nm_film_percent": 15, "width_of_hyperbolic_range_eV": 0.0, "absorption_of_a_small_sphere_in_water_um2_per_um3": {"400 to 700 nm": 8.1, "700 to 1350 nm": 2.1}, "mean_interband_ε2_from_800_to_2500_nm": 69}, "structure": {"cell": {"a": 5.411, "c": 12.939}, "sites": [["Mg", "6c", 0, 0, 0.3756], ["Ag", "3a", 0, 0, 0], ["Al", "9d", 0.5, 0, 0.5]], "relaxed_in": "r²SCAN", "starting_structure": "a calculated one from the Alexandria database"}, "ground_state": {"method": "r²SCAN", "program": "dft", "energy_above_hull_meV_per_atom": 40, "magnetic_order": "none"}, "notes_on_the_results": {"notes": ["The free electrons' plasma energy is 7.03 eV (7.7 across c and 5.5 along c). The plasmon is given for light polarised across c, where the crystal conducts best. With the transitions between bands, the lowest plasmon lies at 13.33 eV, where that polarisation's ε₁ rises through zero and ε₂, with the free electrons' part, is 0.47.", "For light polarised across c, the ε₂ of the transitions between bands is already over 1 at 0.3 eV, the lowest energy that is looked at, so no onset is given. A clear window, in which it stays under 1 just above the plasmon, is looked for only where the plasmon lies under 5 eV.", "At 633 nm, by axis, ε is −26 + 25i across c and −13 + 23i along c. Depending on the polarisation, it reflects 79% across c and 68% along c, a contrast of 10 points by the unrounded values.", "The absorption of a small sphere of it in water has no strong, clear peak between 0.5 and 5 eV, but rises to 122 μm² per μm³ by 5 eV. The sphere's plasmon needs ε₁ near −3.5 and a small ε₂.", "The remaining notes are on the crystal's structure and ground state.", "Another structure of this formula, one built by analogy with a form of Ce₂AgAl₃, in space group P6_3/mmc, lies 31 meV per atom below the crystal."]}, "run_times": {"this_property": ["r²SCAN single point with independent-particle optics (6 atoms, 8×8×8 k-mesh, 59 bands, k·p interpolation between the k-points): 47 s on 4 vCPUs (AMD EPYC)."]}}